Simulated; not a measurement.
{"formula": "Ge2SeS", "space_group": "R3m", "property": "Pockels effect", "method": {"name": "r²SCAN perturbation theory for χ⁽²⁾, the Raman tensors and the Born charges, and r²SCAN+rVV10 finite displacements for the vibrations at Γ, in a clamped cell at 0 K and at low optical frequency", "program": "The DFT code, with our own scripts for combining those by Veithen, Gonze and Ghosez's formula", "known_error": "In our tests on three crystals whose gaps in r²SCAN are under 1.5 eV, CdSe's r was 0.9 times the measured one, GaAs's 1.4 times, and CuCl's had the wrong sign."}, "notes": ["r is in Voigt's notation, with x along a and z along c. Symmetry gives the entries that aren't listed, and all change sign in the inverted crystal.", "Each largest value is over all polarisations of the light and directions of the field. The field's sense, which isn't given, is the one that makes r positive, and its parts' signs follow that.", "A field E changes the refractive index n by −n³rE/2."], "caution": "The crystal's structure or ground state is in some doubt; see the notes after the results.", "structure": {"cell": {"a": 3.591, "c": 26.787}, "sites": [["Ge", "3a", 0, 0, 0], ["Ge", "3a", 0, 0, 0.164], ["Se", "3a", 0, 0, 0.5513], ["S", "3a", 0, 0, 0.3819]], "relaxed_in": "r²SCAN+rVV10", "starting_structure": "a calculated one from the Alexandria database"}, "values": {"largest_r_pm_per_V": 8.77, "largest_n3r_pm_per_V": 161, "largest_n3r_over_the_permittivity_along_the_field_pm_per_V": 21.9, "of_the_largest_r": {"light_polarised": "along c", "field": "along c", "electrons_part_pm_per_V": 7.33, "ions_part_pm_per_V": 1.44, "clamped_permittivity_along_the_field": 7.36, "vibrations_that_give_most": [{"frequency_cm-1": 279, "part_pm_per_V": 0.84, "kinetic_energy": "53% on Ge and 47% on Se"}, {"frequency_cm-1": 350, "part_pm_per_V": 0.54, "kinetic_energy": "68% on S and 31% on Ge"}]}, "r_pm_per_V": {"r33": 8.77, "r51": 2.12, "r22": -1.37, "r13": 0.72}, "electrons_parts_pm_per_V": {"r33": 7.33, "r51": 0.37, "r22": -1.56, "r13": 0.29}, "ions_parts_pm_per_V": {"r33": 1.44, "r51": 1.75, "r22": 0.2, "r13": 0.43}, "refractive_indices_for_light_polarised": {"across c": 3.009, "along c": 2.637}}, "ground_state": {"method": "r²SCAN+rVV10", "program": "dft", "energy_above_hull_meV_per_atom": 96, "magnetic_order": "none"}, "notes_on_the_results": {"notes": ["The electrons' response keeps r²SCAN's own gap, which is about 0.5 eV on its k-mesh, though a mesh can miss the band edges. The cell is clamped, as above its acoustic resonances, so the part that a piezoelectric strain adds is left out.", "The product n³r is largest for about the same light and field as r.", "The ratio of n³r to the clamped permittivity along the field is largest for about the same light and field as r.", "The remaining notes are on the crystal's structure and ground state.", "Another structure of this formula, one from the Materials Project in space group Pmc2_1, lies 65 meV per atom below the crystal.", "In r²SCAN+rVV10, a gap as narrow as this crystal's is often half the real one, or less."]}, "run_times": {"this_property": ["r²SCAN DFPT Raman tensors and χ⁽²⁾ with their ground state (4 atoms, 100 k-points, 1,372-point k-mesh for the density and further k-points of its own for the field's response): 1.7 min on 16 vCPUs (AMD EPYC).", "r²SCAN+rVV10 finite-difference Γ-point phonons with their ground state (4 atoms, 338 k-points): 39 s on 16 vCPUs (AMD EPYC).", "r²SCAN DFPT permittivity and Born charges with their ground state (4 atoms, 338 k-points, further k-points of its own for the field's response): 65 s on 4 vCPUs (AMD EPYC).", "Together these used 42 vCPU-minutes."]}}